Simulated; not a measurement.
{"formula": "Y2Zr5Ir3", "space_group": "Cmc2_1", "property": "plasma frequency and Fermi velocity", "method": {"name": "r²SCAN", "program": "The DFT code and BoltzTraP2 26.3.1", "known_error": "In our tests on 28 metals, its plasma frequencies missed the measured ones by 13% in the median and were mostly too high, most of all in the magnets Fe and FeSn, at 1.7 and 2.6 times the measured."}, "notes": ["BoltzTraP2 interpolated the bands from 651 irreducible k-points. The sums over the Fermi surface are at 300 K, without spin–orbit coupling. The plasma frequency is Drude's, unscreened. All electrons are taken to have one mean free path λ, which isn't calculated. Correlations that make electrons heavier are left out."], "values": {"plasma_frequency_eV": 1.93, "rms_fermi_velocity_1e5_m_per_s": 1.8, "resistivity_times_mean_free_path_1e-16_ohm_m2": 25.5, "lowest_plasma_frequency_eV": 1.3, "highest_plasma_frequency_eV": 2.62, "resistivity_times_mean_free_path_along_best_axis_1e-16_ohm_m2": 14.9, "resistivity_times_mean_free_path_along_worst_axis_1e-16_ohm_m2": 47.8}, "structure": {"cell": {"a": 4.566, "b": 27.439, "c": 6.993}, "sites": [["Y", "4a", 0, 0.0225, 0], ["Y", "4a", 0, 0.3272, 0.0049], ["Zr", "4a", 0, 0.0973, 0.6374], ["Zr", "4a", 0, 0.2036, 0.2185], ["Zr", "4a", 0, 0.209, 0.7964], ["Zr", "4a", 0, 0.3728, 0.4902], ["Zr", "4a", 0, 0.4469, 0.844], ["Ir", "4a", 0, 0.1036, 0.2475], ["Ir", "4a", 0, 0.2724, 0.5104], ["Ir", "4a", 0, 0.4515, 0.225]], "relaxed_in": "r²SCAN", "starting_structure": "a calculated one from the Alexandria database"}, "ground_state": {"method": "r²SCAN", "program": "dft", "energy_above_hull_meV_per_atom": 38, "magnetic_order": "none"}, "notes_on_the_results": {"notes": ["The plasma frequency is 2.62 eV along a, 1.63 along c and 1.30 along b, with a root mean square of 1.93. On their own k-mesh, these sums have 0.97 states per eV and atom at the Fermi level.", "The resistivity times λ is 14.9 × 10⁻¹⁶ Ω m² along a, 33.5 along c and 47.8 along b, with a harmonic mean of 25.5."]}, "run_times": {"this_property": ["r²SCAN single point with band energies, 7 runs (20 atoms, 120 k-points): from 28 s (bands at 43 k-points) to 2.3 min (bands at 651 k-points) on 16 vCPUs (AMD EPYC), summing to 11 min.", "BoltzTraP2, band interpolation and Boltzmann transport, 4 runs (20 atoms, 12 bands): from 3 s (43 irreducible k-points) to 4 s (651 irreducible k-points) on 4 vCPUs (AMD EPYC), summing to 13 s.", "Together these used 2.9 vCPU-hours."]}}